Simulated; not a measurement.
{"material": "amorphous Ge₂₆In₈Te₃₅Se₃₁", "family": "infrared chalcogenide glasses", "design": {"base": "Te", "second": "Se", "second_percent": 31, "third": "Ge", "third_percent": 26, "fourth": "In", "fourth_percent": 8}, "nominal_atomic_percent": {"Ge": 26.0, "In": 8.0, "Se": 31.0, "Te": 35.0}, "method": "One cell of this glass, which learned potentials quenched from the melt and DFT then relaxed. One cell's values scatter about the glass's. The melts were cooled under a load, which was chosen to bring six trial glasses near their measured densities. So fast a quench leaves more disorder than a real glass has, and the composition may really crystallise or unmix. VASP then calculated the cells in r²SCAN+rVV10 at one k-point, without spin. A cell counts as relaxed if no force is over 0.15 eV/Å. A learned potential proposes how the ions follow a strain or a field, and directions in which it slides are pinned. That can leave one cell's modulus a fifth too high. The moduli are Voigt's averages, an upper bound. Neighbours are counted within 0.4 Å of the sum of their covalent radii but not across four-membered rings, and their means are over the atoms. The mean bond length averages each kind of bond's median. The formation energy is from the elements' crystals and molecules, whose runs had their own cutoff and k-meshes, with no correction. The electrons' responses are plain r²SCAN's. The spectrum is of independent electrons on a finer mesh, with the empty bands raised by HSE06's shift. Tauc's line is fitted where α is 100,000 to 400,000 per cm. The index is at 1550 nm, from that spectrum alone. The index leaves out the defects' absorption, below the Tauc gap or under 0.25 eV in r²SCAN. A nearly gapless cell's index can be a fifth from the others'.", "check_against_measurements": {"summary": "Against measurements on chalcogenide films and glasses, this method's mean error, and its root-mean-square error in a change, were: density 3% low and 4% (32 cases, and 1 with no value); Young's modulus 14% low and 20% (32 cases); index 7% high and 11% (18 cases); dielectric constant κ 4% high and 24% (8 cases, and 2 with no value); Tauc gap 22% low and 29% (27 cases). Over amorphous materials of all sorts, they were 1% high and 2% for 50 bond lengths, and 1% high and 13% for 53 coordination numbers. Between like materials the Tauc gap did no better than predicting no change. There were too few cases to judge dielectric constant κ. No formation energy or thermal conductivity was compared.", "properties": {"density": {"bar": "met", "least_change_taken_as_resolved": "10%"}, "Young's modulus": {"bar": "missed, with an error in a change of 20%, against a bar of 13% and 44% for predicting no change", "least_change_taken_as_resolved": "22%"}, "refractive index": {"bar": "missed, with an error in a change of 11%, against a bar of 3.5% and 22% for predicting no change", "least_change_taken_as_resolved": "13%"}, "mean bond length": {"bar": "missed, with an error in a change of 2.7% among films, against a bar of 2% and 22% for predicting no change", "least_change_taken_as_resolved": "4%"}, "mean coordination number": {"bar": "missed, with an error in a change of 13% (15% among films), against a bar of 10% and 69% for predicting no change", "least_change_taken_as_resolved": "17%"}}, "failed": {"Tauc gap, between like materials": "an error in a change of 29%, against a bar of 9% and 24% for predicting no change"}}, "atoms_in_the_cell": {"Ge": 26, "In": 8, "Se": 31, "Te": 35}, "density_g_per_cm3": 5.109, "youngs_modulus_gpa": 19.939, "mean_coordination": 2.82, "mean_bond_length_angstrom": 2.592, "formation_energy_ev_per_atom": -0.119, "refractive_index": 3.927, "tauc_gap_ev": 0.639, "bulk_modulus_gpa": 16.329, "shear_modulus_gpa": 7.69, "hse06_gap_between_levels_at_gamma_ev": 0.843, "failures": ["It gave no response to a field. Its ε∞ was very uneven or far too large, as a level in the gap can make it, and is left out."], "structure_from_the_learned_potential": {"cubic_cell_side_angstrom": 14.533, "positions_angstrom": {"Ge": [[6.4, 12.369, 6.109], [10.633, 7.581, 11.693], [11.897, 1.486, 10.836], [9.965, 4.8, 14.224], [10.862, 3.061, 12.602], [6.179, 4.495, 4.274], [9.607, 1.804, 1.67], [4.216, 4.835, 1.557], [13.106, 6.601, 9.36], [0.527, 13.516, 3.828], [8.072, 12.057, 2.765], [11.381, 6.532, 3.694], [4.601, 1.476, 7.507], [12.192, 14.011, 0.989], [1.202, 7.679, 7.652], [1.411, 4.208, 13.656], [1.102, 6.038, 0.835], [3.891, 1.124, 10.929], [5.142, 12.186, 0.913], [3.137, 10.118, 12.658], [4.738, 7.403, 5.704], [0.209, 14.517, 10.627], [8.325, 10.441, 8.114], [3.328, 3.491, 10.184], [6.685, 0.867, 4.27], [7.834, 8.518, 4.19]], "In": [[6.37, 9.452, 11.368], [13.103, 3.248, 1.667], [13.512, 0.725, 7.01], [7.961, 8.524, 14.391], [11.63, 8.971, 7.369], [0.063, 11.461, 0.529], [0.003, 8.505, 12.659], [6.801, 2.977, 10.364]], "Se": [[14.07, 2.716, 13.867], [13.905, 2.064, 9.539], [6.129, 7.443, 13.02], [10.566, 11.012, 8.513], [7.075, 12.357, 8.551], [3.213, 6.951, 1.359], [11.891, 1.195, 2.757], [5.632, 11.732, 3.167], [3.242, 8.305, 8.725], [0.208, 13.968, 1.449], [14.143, 7.861, 0.678], [1.012, 11.235, 12.64], [1.389, 4.507, 11.27], [4.515, 0.6, 5.261], [2.486, 7.888, 12.144], [8.274, 10.469, 5.605], [7.905, 2.876, 4.531], [10.522, 4.135, 1.901], [10.935, 6.688, 8.465], [5.574, 8.125, 3.581], [6.824, 2.132, 7.89], [8.213, 13.878, 5.188], [3.586, 3.356, 14.322], [2.901, 3.185, 7.818], [4.258, 10.105, 0.254], [2.76, 6.207, 5.278], [8.738, 9.521, 2.218], [2.323, 11.914, 3.849], [4.45, 11.152, 11.034], [4.1, 3.51, 3.528], [9.908, 1.185, 13.772]], "Te": [[11.886, 10.73, 0.186], [11.24, 2.253, 5.979], [6.016, 5.421, 6.756], [0.901, 8.005, 5.116], [10.328, 3.466, 8.474], [12.163, 9.881, 11.916], [12.683, 13.901, 12.116], [12.867, 5.952, 11.827], [7.566, 12.858, 14.468], [6.773, 5.629, 1.781], [10.55, 7.314, 14.461], [7.472, 4.049, 14.124], [3.664, 14.058, 8.901], [12.315, 8.874, 4.733], [4.221, 9.657, 6.829], [13.085, 12.341, 5.041], [12.599, 4.583, 5.29], [1.016, 1.191, 5.091], [8.522, 10.825, 12.733], [6.157, 0.934, 12.096], [0.43, 5.255, 8.164], [13.936, 12.863, 8.635], [2.058, 0.264, 12.493], [14.027, 9.083, 9.079], [9.132, 4.409, 11.021], [9.086, 6.45, 5.078], [6.398, 0.917, 1.601], [1.206, 11.867, 6.817], [7.506, 8.239, 9.121], [1.177, 9.982, 2.54], [5.164, 5.218, 10.522], [3.854, 14.462, 0.956], [9.959, 0.81, 9.234], [0.439, 4.752, 2.97], [11.329, 12.178, 2.789]]}}, "structure_relaxed_by_dft": {"cubic_cell_side_angstrom": 14.674, "positions_angstrom": {"Ge": [[6.444, 12.354, 6.168], [10.799, 7.599, 11.784], [12.06, 1.502, 11.025], [10.115, 4.829, 14.43], [10.951, 3.091, 12.749], [6.231, 4.462, 4.245], [9.77, 1.827, 1.795], [4.29, 4.854, 1.531], [13.263, 6.648, 9.46], [0.512, 13.739, 3.872], [8.125, 12.273, 2.705], [11.421, 6.777, 3.666], [4.499, 1.341, 7.566], [12.314, 14.214, 1.018], [1.194, 7.801, 7.694], [1.429, 4.277, 13.764], [1.169, 6.116, 0.797], [3.854, 1.039, 11.088], [5.233, 12.305, 0.815], [3.167, 10.22, 12.768], [4.814, 7.449, 5.778], [0.296, 14.64, 10.634], [8.378, 10.492, 8.233], [3.365, 3.409, 10.309], [6.619, 0.814, 4.338], [7.866, 8.653, 4.229]], "In": [[6.406, 9.521, 11.518], [13.226, 3.321, 1.724], [13.695, 1.038, 7.211], [8.094, 8.6, 14.554], [11.696, 8.999, 7.458], [0.117, 11.633, 0.544], [0.022, 8.616, 12.838], [6.836, 2.758, 10.352]], "Se": [[14.136, 2.847, 14.008], [14.044, 2.186, 9.753], [6.259, 7.506, 13.165], [10.614, 11.072, 8.6], [7.122, 12.421, 8.606], [3.295, 6.982, 1.381], [12.046, 1.254, 2.872], [5.708, 11.868, 3.076], [3.207, 8.402, 8.857], [0.178, 14.167, 1.474], [14.356, 7.951, 0.713], [1.038, 11.35, 12.76], [1.472, 4.549, 11.352], [4.425, 0.53, 5.282], [2.512, 7.979, 12.307], [8.362, 10.549, 5.72], [7.884, 2.791, 4.651], [10.607, 4.214, 2.01], [11.057, 6.699, 8.588], [5.59, 8.312, 3.684], [6.777, 1.779, 7.931], [8.184, 13.947, 5.175], [3.578, 3.362, 14.465], [2.909, 3.137, 7.929], [4.331, 10.218, 0.204], [2.825, 6.261, 5.404], [8.808, 9.669, 2.266], [2.393, 12.24, 3.795], [4.487, 11.218, 11.11], [4.124, 3.559, 3.525], [10.16, 1.233, 14.026]], "Te": [[12.077, 10.846, 0.195], [11.391, 2.509, 6.057], [6.147, 5.419, 6.703], [0.97, 8.068, 5.154], [10.305, 3.45, 8.55], [12.31, 9.924, 12.004], [12.873, 14.039, 12.208], [13.049, 5.998, 11.938], [7.683, 13.019, 14.54], [6.872, 5.553, 1.796], [10.705, 7.365, 14.594], [7.604, 4.204, 14.006], [3.443, 14.121, 9.031], [12.476, 8.992, 4.828], [4.369, 9.66, 6.999], [13.262, 12.365, 4.987], [12.684, 4.817, 5.276], [0.944, 1.314, 5.134], [8.592, 10.927, 12.876], [6.168, 0.763, 12.154], [0.459, 5.349, 8.219], [13.897, 13.123, 8.5], [1.982, 0.334, 12.681], [14.119, 9.167, 9.136], [9.02, 4.334, 11.284], [9.196, 6.641, 5.169], [6.439, 0.948, 1.657], [1.156, 12.127, 6.89], [7.642, 8.284, 9.318], [1.281, 10.243, 2.602], [5.279, 5.082, 10.579], [3.974, 14.607, 0.88], [10.157, 0.803, 9.392], [0.51, 4.805, 2.938], [11.513, 12.268, 2.752]]}}, "run_times": ["melt and quench on a learned NEP in LAMMPS, and an anneal on PET-MAD-S 1.6, 6 runs (100 atoms): 1,292 to 1,519 s each on 4 vCPUs (AMD EPYC).", "r²SCAN+rVV10 relaxation in VASP, 6 runs (100 atoms): 858 to 1,656 s each on 16 vCPUs (AMD EPYC, Intel Xeon).", "r²SCAN response to a field in VASP, 4 runs (100 atoms): 1,542 to 2,868 s each on 16 vCPUs (AMD EPYC, Intel Xeon).", "r²SCAN+rVV10 force constants in VASP, 4 runs (100 atoms): 550 to 994 s each on 16 vCPUs (AMD EPYC).", "r²SCAN+rVV10 elastic constants in VASP, 6 runs (100 atoms): 864 to 1,464 s each on 16 vCPUs (AMD EPYC, Intel Xeon).", "HSE06 levels in VASP, 4 runs (100 atoms): 212 to 399 s each on 16 vCPUs (AMD EPYC).", "r²SCAN optical spectrum in VASP, 4 runs (100 atoms): 429 to 762 s each on 16 vCPUs (AMD EPYC, Intel Xeon)."]}